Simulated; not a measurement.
{"formula": "Sc2S3", "space_group": "C2/m", "property": "refractive index and optical absorption", "method": {"name": "r²SCAN by independent particles, moved to HSE06's gap, without excitons, local fields, phonons or spin–orbit coupling", "program": "dft", "known_error": "In our tests on 54 crystals with direct gaps over 1.2 eV, it missed the refractive index measured below the gap by 3% on average, while Abbe numbers were about a quarter too high, and absorption near the edge was often only half the measured."}, "notes": ["The onsets share the error of HSE06's gap. In our tests on 150 semiconductors to which it gave 1 to 4 eV, HSE06 missed the measured gap by 0.3 eV on average, and was up to about 1 eV too narrow in ionic ones.", "Coordinates of k are in the reciprocal axes of the conventional cell.", "The remaining notes are on the crystal's structure and ground state.", "The gap in r²SCAN is typically 20 to 30% too narrow, by our tests."], "values": {"refractive_index_at_long_wavelengths": 2.61, "electronic_permittivity": 6.84, "refractive_index_at_589_nm": 2.87, "refractive_index_at_589_nm_by_polarisation": {"nearly perpendicular to the ab plane": 2.84, "along b": 2.87, "at 9° from a": 2.89}, "birefringence_at_long_wavelengths": 0.045, "birefringence_at_589_nm": 0.051, "abbe_number": null, "onset_of_direct_absorption_at_1_per_μm_eV": 2.89, "onset_above_band_gap_eV": 0.97, "onset_of_direct_absorption_at_10_per_μm_eV": 3.17, "direct_absorption_at_589_nm_per_μm": 0, "efficiency_of_an_ideal_solar_cell_0.5_μm_thick_by_direct_absorption_percent": 5.1}, "structure": {"cell": {"a": 6.404, "b": 11.076, "c": 6.37, "beta": 109.55}, "sites": [["Sc", "2a", 0, 0, 0], ["Sc", "2d", 0, 0.5, 0.5], ["Sc", "4g", 0, 0.3328, 0], ["S", "4i", 0.2622, 0, 0.7556], ["S", "8j", 0.2487, 0.338, 0.7595]], "relaxed_in": "r²SCAN", "starting_structure": "a calculated one from the Materials Project"}, "ground_state": {"method": "r²SCAN", "program": "dft", "energy_above_hull_meV_per_atom": 0, "magnetic_order": "none"}, "notes_on_the_results": {"notes": ["Every transition is moved up by 0.66 eV, which makes the least direct gap 2.52 eV, as in HSE06. The band gap in HSE06 is 1.91 eV, and without phonons nothing is absorbed between the two.", "The transition across r²SCAN's least direct gap, at the zone-boundary point k = (0, 1, 0), is weak: its Kane energy 2|p|²/m is 0.13 eV, as a mean over polarisations. The first transition at that point whose mean Kane energy is 1 eV or more lies 0.72 eV higher.", "Direct absorption that is under 1 per μm, but can still matter in a thick piece, begins at the least direct gap of 2.52 eV.", "Some polarisation reaches 1 per μm at 2.64 eV, and at 3.02 eV all of them do, a spread of 0.37 eV. The first polarisation lies at 44° from a and the last at 22° from c, 88° apart.", "Up to 10 eV, the mean ε₂, smoothed, has peaks of 11 at 3.6 eV and 7.4 at 4.9 eV.", "The mean index rises by 0.2696 from 656 to 486 nm, for an Abbe number of 6.9, which doesn't count, since the crystal absorbs at or near those wavelengths.", "Sunlight (AM1.5G) offers 16.7 mA/cm² above the band gap of 1.91 eV, of which a film 500 nm thick on a mirror, with no reflection at its front, absorbs 3.5 by direct transitions. With only the radiative loss of a perfect absorber with that gap, a film's efficiency would be 5.1%. With so indirect a gap a real film also absorbs with a phonon's help, as silicon does, and could be far more efficient."]}, "run_times": {"this_property": ["HSE06 single point with band energies (10 atoms, 80 k-points, bands at 3 k-points): 24 s on 16 vCPUs (AMD EPYC).", "r²SCAN single point with independent-particle optics, 2 runs (10 atoms, 100 k-points): 12 s (1 k-point for the optics, 37 empty bands) and 5.8 min (61 empty bands) on 4 vCPUs (AMD EPYC).", "Together these used 31 vCPU-minutes."]}}